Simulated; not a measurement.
{"formula": "ZrWMn", "space_group": "Imma", "property": "altermagnetism and spin splitting", "method": {"name": "r²SCAN", "program": "dft", "known_error": "Its classing of a given order agreed with a second analysis for all 137 antiferromagnets in our tests, so it is as sure as the calculated order and structure."}, "notes": ["The values leave out spin–orbit coupling.", "The remaining notes are on the crystal's structure and ground state.", "r²SCAN can give a metal moments that are too large, or that the real one lacks, and can choose the wrong order."], "structure": {"cell": {"a": 5.188, "b": 5.291, "c": 7.388}, "sites": [["Zr", "4e", 0, 0.25, 0.6258], ["W", "4c", 0.25, 0.25, 0.25], ["Mn", "4a", 0, 0, 0]], "relaxed_in": "r²SCAN", "starting_structure": "a calculated one, made by putting other elements into a structure from the Materials Project or the Crystallography Open Database and relaxing it with the learned potential PET-OMat"}, "values": {"is_altermagnet": false, "largest_spin_moment_within_a_sphere_μB": 2.47, "best_other_order_less_best_altermagnet_meV_per_magnetic_atom": -232}, "ground_state": {"method": "r²SCAN", "program": "dft", "energy_above_hull_meV_per_atom": 72, "magnetic_order": "antiferromagnetic"}, "notes_on_the_results": {"notes": ["In the calculated order, spins are parallel out to 2.65 Å, and opposed in all of the Mn–Mn pairs at 4.51 Å and in none at 5.19 Å. The real crystal's pattern can be another.", "It isn't an altermagnet, since a translation takes one spin's atoms to the other's, which makes the two spins' bands the same at every k-point. Of the orders that were searched, the best altermagnet lies 232 meV per Mn higher. That compares the best order of each sort on the structure and k-points of the search's rougher runs, and so leaves out what each gains by relaxing."]}}